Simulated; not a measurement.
{"formula": "In2TiO3", "space_group": "Pnma", "property": "effective masses", "method": {"name": "r²SCAN+U without spin–orbit coupling or phonons, as the bare bands' conductivity masses, averaged over each edge's carriers at 300 K", "program": "The DFT code and BoltzTraP2 26.3.1", "known_error": "We have no test on the edges of a gap that may lie between d levels, whose masses depend strongly on the functional and the U."}, "notes": ["A carrier's mass is the harmonic mean over directions.", "The distance to the next band is the least at one k-point, among the states within 0.1 eV of the edge.", "Coordinates of k are in the reciprocal axes of the conventional cell.", "The remaining notes are on the crystal's structure and ground state.", "In our tests on oxides, the gap in r²SCAN with a U missed measured ones by 0.5 eV on average, and was about as often too wide as too narrow."], "caution": "Some of these results are doubtful; see the notes after them.", "values": {"electron_mass_mₑ": 0.54, "electron_masses_by_direction_mₑ": {"along b": 0.47, "along c": 0.53, "along a": 0.67}, "electron_density_of_states_mass_mₑ": 0.88, "effective_density_of_conduction_states_at_300_K_per_cm3": 2.1e+19, "conduction_bottom_at": "Γ", "distance_to_the_next_conduction_band_eV": 0.26, "hole_mass_mₑ": 2.0, "hole_masses_by_direction_mₑ": {"along b": 1.4, "along c": 2.1, "along a": 3.0}, "hole_density_of_states_mass_mₑ": 5.5, "effective_density_of_valence_states_at_300_K_per_cm3": 3.3e+20, "valence_top_at": "near k = (0.04, 0.31, 0.25)", "distance_to_the_next_valence_band_eV": 0.0}, "structure": {"cell": {"a": 12.194, "b": 3.67, "c": 9.59}, "sites": [["In", "4c", 0.1005, 0.25, 0.1274], ["In", "4c", 0.1526, 0.25, 0.7513], ["Ti", "4c", 0.4021, 0.25, 0.9507], ["O", "4c", 0.0489, 0.25, 0.4404], ["O", "4c", 0.3011, 0.25, 0.0852], ["O", "4c", 0.334, 0.25, 0.778]], "relaxed_in": "r²SCAN+U (U = 1.4 eV on Ti)", "starting_structure": "a guess, made by putting other elements into another crystal's structure, and relaxing or resizing it with learned potentials"}, "ground_state": {"method": "r²SCAN+U", "program": "dft", "energy_above_hull_meV_per_atom": 119, "magnetic_order": "none"}, "notes_on_the_results": {"notes": ["HSE06 puts the conduction bottom near k = (0, 0.41, 0), so the electrons' masses may differ from these.", "The remaining notes are on the crystal's structure and ground state.", "The crystal's relaxation moved far from the starting structure."]}, "run_times": {"this_property": ["r²SCAN+U single point with band energies, 6 runs (24 atoms, 80 k-points): from 14 s (bands at 36 k-points) to 54 s (bands at 320 k-points) on 16 vCPUs (AMD EPYC), summing to 3.6 min.", "r²SCAN+U single point with band energies (24 atoms, 80 k-points, bands at 1 k-point): 27 s on 4 vCPUs (AMD EPYC).", "BoltzTraP2, band interpolation and Boltzmann transport (24 atoms, 8 bands, 718 irreducible k-points): 15 s on 4 vCPUs (AMD EPYC).", "Together these used 61 vCPU-minutes."]}}